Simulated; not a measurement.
{"subject": "Diffusion of one Co adatom on Al(111) under 1.5% of biaxial compression", "series": ["Adatoms on Al(111) under 1.5% of biaxial compression, in which the adatom changes", "Co adatoms on Al(111), under strain, in which the biaxial strain changes"], "substrate": "The cell has Al₆₄ and one adatom, in 11.11 × 11.11 Å at 60°, and is 22.4 Å high. It was cut from the fcc crystal (a = 3.990 Å in r²SCAN+rVV10), with close-packed rows along x, and its lowest 32 atoms are held. The clean slab was relaxed in each semilocal method, also from one random shake, which found nothing lower by over 0.02 eV. No other reconstruction was tried, whatever the real face does.", "method": {"r²SCAN+rVV10": "Plane-wave PAW in the DFT code, with a cutoff of 510 eV (the middle of a smooth one), 3 × 3 k-points centred on Γ, Gaussian smearing of 0.15 eV extrapolated to zero, and a dipole correction. Spin is collinear, with a free moment. Each site and saddle is converged to 0.03 eV/Å on DFT's own forces, and each saddle's DFT curvature along its path is negative or nearly zero, unless a doubt says otherwise. Forces had an SCF tolerance of 1e-6 eV an atom, which is looser than the default. Each energy had the default, and the program's search for lower electronic states.", "PBEsol": "Converged in the same way at its own lattice constant (+0.6%), with a cutoff of 420 eV. Its points began at r²SCAN+rVV10's, and it had no search of its own for other sites or paths.", "RPBE": "Converged in the same way at its own lattice constant (+1.9%), with a cutoff of 420 eV. Its points began at r²SCAN+rVV10's, and it had no search of its own for other sites or paths.", "search": "The learned potential PET-OMat-S v1.0.0, corrected to this case's 21 r²SCAN+rVV10 points, proposed the structures. From 6 unlike places it found 3 sites and traced 3 paths between sites. Exchange with the surface's atoms isn't covered. Every energy here is DFT's, but which sites a saddle joins, and the stability of each point in other directions, rest on that corrected potential.", "left_out": "The energies have no zero-point or thermal part, and no spin–orbit coupling. The cell is neutral, and the surface has no defects but those named."}, "known_errors": ["No measurement on a strained, capped, alloyed or partly covered metal was compared. Against 87 measured barriers on flat faces, mostly of metals, r²SCAN+rVV10's median error is 26% (0.08 eV), more often too high than too low, which misses our mark of 20%. Between cases that share an adatom or a substrate and differ by over 0.1 eV, it has the right order in 169 of 186 pairs, with a mean error of 47% of the mean difference. The measurements have errors too, and those of different laboratories sometimes differ severalfold. On the 67 that all three have, the median errors are 25% in r²SCAN+rVV10, 26% in PBEsol and 19% in RPBE.", "Against 26 measured adsorption energies of metal atoms, nearly all on metals, r²SCAN+rVV10's median error is 26% (0.53 eV; always guessing the measured median gives 15%), and it binds too strongly in 21. That misses our mark of 10%.", "A harder search from other starts, begun on another potential, was made for 24 random cases of this sort. It changed none of 31 barriers by over 0.03 eV, and 2 more had a value in only one of the searches. Rearranged structures are only met by chance, and it met one over 0.1 eV below the usual search's lowest in 1 of those cases. In one its lowest site was 1.6 eV (20%) higher.", "In 15 random cases on flat metals, two more layers with a finer k-mesh and more vacuum changed barriers by a mean of 0.01 eV (2% of their mean size) and at most 0.03 eV, and adsorption energies by a mean of 0.04 eV (1% or less of their mean size) and at most 0.14 eV. In 1 case the larger cell gave no barrier. In one more the two cells' lowest sites were unlike structures, 2.8 eV apart.", "In 11 random cases on flat metals, a wider cell changed barriers by a mean of 0.01 eV (3% of their mean size) and at most 0.07 eV, and adsorption energies by a mean of 0.04 eV (1% of their mean size) and at most 0.11 eV. In one more the two cells' lowest sites were unlike structures, 1.1 eV apart."], "meanings": "An adsorption energy is from the clean slab and the free atom, and is negative where the atom binds. A barrier for hopping is the highest saddle on the lowest route that was found from the adatom's lowest site to a copy of it, less that site's energy. A structure counts as rearranged, and not as a site, if an atom of the slab has left its place, or if the adatom lies over 2 Å below where it would touch the slab from above (by covalent radii).", "doubts": ["Some of these results are doubtful; see the notes after them."], "energies_eV": {"barrier for hopping, in the easiest direction": {"r²SCAN+rVV10": 0.128, "PBEsol": 0.056, "RPBE": 0.053}, "adsorption energy": {"r²SCAN+rVV10": -3.148, "PBEsol": -4.114, "RPBE": -2.983}, "adsorption energy in the rearranged structure": {"r²SCAN+rVV10": -4.681}}, "agreement_between_methods": ["The barrier for hopping spans 0.075 eV among these 3 methods, or 95% of their mean size.", "The adsorption energy spans 1.131 eV among these 3 methods, or 33% of their mean size.", "They agree on the sign of each energy that more than one of them gives."], "rates_per_second": {"about": "At 25, 100, 250 and 400 °C, for crossing one copy of that saddle from the site that its barrier counts from, by transition-state theory with no tunnelling or recrossing. Every method takes r²SCAN+rVV10's prefactors, which treat the adatom alone, on a held slab, as a quantum harmonic oscillator. The prefactors haven't been checked against measurements, and an error of 0.1 eV in a barrier changes a rate 49-fold at 25 °C and 5.6-fold at 400 °C.", "hopping, in the easiest direction": {"prefactor": "3.9e12, 3.9e12, 3.9e12, 3.9e12 (from vibrations of 3.7, 3.7 and 5.2 THz at the site, and 3.6 and 5.1 THz across the saddle)", "note": "The barrier is under 3 kT from 25 °C in PBEsol and RPBE, and from 250 °C in r²SCAN+rVV10. The motion is then no longer by separate hops, and the rate is only a scale.", "r²SCAN+rVV10": "2.7e10, 7.3e10, 2.3e11, 4.3e11", "PBEsol": "4.4e11, 6.8e11, 1.1e12, 1.5e12", "RPBE": "5.0e11, 7.5e11, 1.2e12, 1.5e12", "fastest_over_slowest": "19, 10, 5.3, 3.6"}}, "routes_in_r²SCAN+rVV10": {"barrier for hopping, in the easiest direction": "Routes of this height span the whole plane. On the corrected potential one of them has 4 moves, of 0.5, 1.1, 1.1 and 0.5 Å, and advances by (2.8, 0.0) Å."}, "sites_and_saddles_in_r²SCAN+rVV10": {"lowest site": {"place": "an hcp hollow (above an atom of the second layer)", "nearest_neighbours_A": "2 Al at 2.37, 1 Al at 2.38", "height_over_the_clean_slab's_outermost_atom_A": 1.64, "most_displaced_atom_of_the_slab": "Al, by 0.09 Å", "adatom's_Hirshfeld_moment_muB": 1.91, "cell's_moment_muB": 2.1, "change_in_the_work_function_eV": -0.22, "atoms_around_the_adatom_A": "Co 0.00 0.00 0.00; Al 1.46 0.84 -1.68; Al -1.46 0.84 -1.68; Al 0.00 -1.69 -1.67; Al 0.00 3.21 -1.61; Al -2.78 -1.61 -1.61; Al 2.78 -1.61 -1.61; Al 0.00 0.00 -3.98"}, "saddle of the hop": {"energy_over_the_lowest_site_eV": 0.128, "place": "an fcc hollow (above no atom of the second layer)", "nearest_neighbours_A": "2 Al at 2.39, 1 Al at 2.41", "height_over_the_clean_slab's_outermost_atom_A": 1.69, "most_displaced_atom_of_the_slab": "Al, by 0.10 Å", "adatom's_Hirshfeld_moment_muB": 1.92, "cell's_moment_muB": 1.8, "change_in_the_work_function_eV": -0.24, "adatom's_rough_share_of_the_motion_along_the_path": 0.59, "atoms_around_the_adatom_A": "Co 0.00 0.00 0.00; Al 1.39 -0.90 -1.72; Al -0.08 1.65 -1.72; Al -1.51 -0.87 -1.67; Al 2.68 1.55 -1.65; Al -0.07 -3.25 -1.67; Al -2.85 1.56 -1.67"}, "rearranged structure": {"energy_over_the_lowest_site_eV": -1.534, "place": "beneath the surface", "nearest_neighbours_A": "3 Al at 2.32, 2 Al at 2.33, 1 Al at 2.55, 1 Al at 2.62, 1 Al at 2.63", "height_over_the_clean_slab's_outermost_atom_A": -0.64, "most_displaced_atom_of_the_slab": "Al, by 1.32 Å, with its neighbours 1 Co at 2.32, 1 Al at 2.60, 1 Al at 2.61 Å", "adatom's_Hirshfeld_moment_muB": 0.0, "change_in_the_work_function_eV": -0.07, "atoms_around_the_adatom_A": "Co 0.00 0.00 0.00; Al -1.28 -0.75 1.78; Al 2.18 -0.38 0.70; Al 0.77 2.08 0.70; Al -0.72 1.25 -1.83; Al 0.72 -1.25 -1.83; Al -1.96 -1.13 -1.18; Al -1.95 1.65 0.56; Al 0.46 -2.53 0.56; Al 2.02 1.17 -1.65; Al -3.73 -0.52 0.90; Al -2.31 -2.97 0.90; Al -3.51 1.17 -1.71; Al -0.74 -3.62 -1.71; Al 0.70 3.64 -1.72; Al 3.50 -1.22 -1.72; Al 0.68 0.39 -4.03; Al 3.55 2.05 0.65"}}, "clean_surface": {"work_function_eV": {"r²SCAN+rVV10": 4.22, "PBEsol": 4.18, "RPBE": 4.03}}, "free_atom": {"moment_muB": {"r²SCAN+rVV10": 3.0, "PBEsol": 3.0, "RPBE": 3.0}}, "notes_on_the_results": {"doubts": ["The search met a structure in which the atom has gone beneath the surface, or displaced or reacted with its atoms, and which is 1.53 eV lower in r²SCAN+rVV10. So any barriers are those of a metastable adatom, and the barrier to that structure, which wasn't calculated, may be lower.", "The methods give the adatom unlike spins at its lowest site, with 1.9 μB in r²SCAN+rVV10, 0.5 μB in PBEsol and 1.0 μB in RPBE."]}, "run_times": ["r²SCAN+rVV10 relaxation of a bulk metal in the DFT code (1 atoms): 7 s on 8 vCPUs (AMD EPYC).", "r²SCAN+rVV10 relaxation of a clean slab (64 atoms): 66 s on 16 vCPUs (AMD EPYC).", "search for sites and paths on the learned potential PET-OMat-S v1.0.0 (65 atoms): 175 s on 8 vCPUs (AMD EPYC).", "r²SCAN+rVV10 single points that steer the search in the DFT code, 5 runs (65 atoms): 15 to 18 s each on one H100.", "search for sites and paths on the learned potential PET-OMat-S v1.0.0, corrected to the DFT points so far, 4 runs (65 atoms): 84 to 168 s each on 8 vCPUs (AMD EPYC, Intel Xeon).", "r²SCAN+rVV10 points that settle a minimum, and its search for lower states, in the DFT code, 3 runs (65 atoms): 30 to 43 s each on one H100.", "r²SCAN+rVV10 points that settle a saddle, and its search for lower states, in the DFT code, 2 runs (65 atoms): 33 to 41 s each on one H100.", "r²SCAN+rVV10 single point of a clean slab, with the search for lower states, in the DFT code (64 atoms): 14 s on one H100.", "r²SCAN+rVV10 states of a free atom in the DFT code (1 atoms): 152 s on 8 vCPUs (AMD EPYC).", "r²SCAN+rVV10 single points for the adatom's vibrations in the DFT code, 2 runs (65 atoms): 29 to 40 s each on one H100.", "PBEsol relaxation of a bulk metal in the DFT code (1 atoms): 5 s on 8 vCPUs (AMD EPYC).", "PBEsol relaxation of a clean slab, 2 runs (64 atoms): 21 to 75 s each on 16 vCPUs (AMD EPYC 9755, Intel Xeon).", "PBEsol single point of a clean slab, with the search for lower states, in the DFT code (64 atoms): 82 s on 16 vCPUs (AMD EPYC 9755).", "PBEsol states of a free atom in the DFT code (1 atoms): 26 s on 8 vCPUs (AMD EPYC).", "PBEsol points that settle a minimum, and its search for lower states, in the DFT code, 2 runs (65 atoms): 26 to 32 s each on one H100.", "PBEsol points that settle a saddle, and its search for lower states, in the DFT code, 2 runs (65 atoms): 33 s each on one H100.", "RPBE relaxation of a bulk metal in the DFT code (1 atoms): 6 s on 8 vCPUs (AMD EPYC).", "RPBE relaxation of a clean slab, 2 runs (64 atoms): 14 to 60 s each on 16 vCPUs (AMD EPYC, AMD EPYC 9755).", "RPBE single point of a clean slab, with the search for lower states, in the DFT code (64 atoms): 136 s on 16 vCPUs (AMD EPYC 9755).", "RPBE states of a free atom in the DFT code (1 atoms): 30 s on 8 vCPUs (AMD EPYC).", "RPBE points that settle a minimum, and its search for lower states, in the DFT code, 2 runs (65 atoms): 28 to 29 s each on one H100.", "RPBE points that settle a saddle, and its search for lower states, in the DFT code, 2 runs (65 atoms): 38 to 47 s each on one H100."]}